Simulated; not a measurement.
{"property": "the formation energy and dipole of a step, from a vicinal face", "crystal": "bcc Mo", "terrace": "(211)", "step": "the step along [0-11] (that of faces tilted towards (100))", "vicinal_face": "(833)", "PBEsol_sizes_ang": {"terraces' width": 9.93, "step's period": 4.42, "step's height": 1.28}, "series": ["The step along [0-11] (that of faces tilted towards (100)) on Mo(211), by the terraces' width", "The step along [0-11] (that of faces tilted towards (100)) between (211) terraces, on the (833) faces of bcc crystals, by the crystal"], "method": "Plane-wave PAW DFT in VASP 6.6.1, in r²SCAN+rVV10, PBEsol, RPBE and LDA, with the dataset Mo_pv (made for PBE), a cutoff of 400 eV and 0.3 eV of first-order Methfessel–Paxton smearing, from which the energies are extrapolated to none. In rVV10, b is 11.95. PBEsol relaxed the atoms, keeping their symmetry, until no force passed 0.009 eV/Å, with rough real-space projectors and 21 k-points in the whole zone. Each method's energy is a single point on that structure, stretched to the method's own bulk lattice, on 96 k-points in PBEsol and as dense a mesh in the others. Each slab's energy includes a small correction for the truncation of its Ewald sum. The runs have no spin. There is no spin–orbit, zero-point or thermal term. No reconstruction was tried, though some real faces and edges have one.", "definitions": "A vicinal face is a regular staircase of terraces and steps, each one layer high. The step's energy is the face's energy less that of its terraces, for each period or length of step, so it includes the steps' interaction at this spacing. The terraces' part is read from a straight line through the energies of relaxed flat slabs of 6 to 20 layers, whose single points have 910 k-points, at as many Mo atoms for the area projected on the terrace. That fit, and the mean that gives the terrace's work function, weight the thicker slabs more. No rotation maps this terrace onto itself, so of two steps that descend opposite ways along its mirror line, only the sum of the energies is free of convention. Each one's own depends on our counting the terraces' area by perpendicular projection. The dipole is the fall in the work function from the flat terrace's, times the face's area for each period of step and the vacuum's permittivity, and is positive with its positive end outward. Each slab was cut from the bulk crystal with a centre of inversion, so that its two faces are alike, and no atom is held. Lengths are in Å, and atoms are listed from the outermost in. Neighbours are those within 3.25 Å as cut. An atom's move and the mean change in its distances to them are from the slab as cut. Its d centre is the mean energy of its filled d states, relative to the Fermi level.", "known_errors": "This method missed our check against 13 measured step energies, some of which are free energies at high temperature. r²SCAN+rVV10's median error was 17% (PBEsol 11%, LDA 14%, RPBE 41%), within our mark of 20%, but only 61% of clearly different pairs came in the right order, where we asked for 80%. Its eight values on Cu, Ag, Pt and Pb were all within 20%, and two on TiN(100) within 31%. On Nb(110) it was five times the measured value, whose surface probably held oxygen. Its dipoles were 28% under the measured one on Cu(111), and 76% under on Pt(111). In PBEsol tests, steps' energies on Cu(111), Cu(100), Ru(0001), Mo(110) and Ir(111) stayed within ±1.5% in slabs 16 to 24 Å thick. Al's were up to 17% higher at 18 Å than at 24 Å with a denser k-mesh and wider smearing, and their dipoles were up to 3.5 times as large, or of the other sign. From 24 to 36 Å, four of Al's then stayed within ±3%, though their dipoles still moved by 10 to 28%. One on Ir(110) varied by ±9% from 18 to 30 Å, one on Pb(100) by ±10% from 18 to 24 Å, and one on Pb(111) by ±13% from 18 to 36 Å. On wide terraces of Cu and Ag, a k-mesh 1.7 times as dense each way moved them by 1 to 3%. Relaxing in each method moved those on Cu, Ru, Mo and TiN(100) by at most 0.5%. None of 13 steps found a lower structure when shaken in a cell twice as long.", "step_energy_meV_per_period": {"r²SCAN+rVV10": 503, "PBEsol": 467, "RPBE": 419, "LDA": 477}, "step_energy_meV_per_ang": {"r²SCAN+rVV10": 113.0, "PBEsol": 105.5, "RPBE": 93.4, "LDA": 108.4}, "agreement": "The methods agree on its sign, and their range is 18% of their mean.", "changes_in_PBEsol's_energy_per_period_in_numerical_checks": {"a slab about 13 Å thick in place of 18": "+8 meV (2%)", "a k-mesh about 1.25 times as coarse each way": "+4 meV (1%)", "the two flat slabs of the nearest thicknesses in place of the line through all": "-17 meV (4%)"}, "trial_with_spin": "In r²SCAN+rVV10, on the relaxation's k-mesh and begun with 1 μB on each transition-metal atom, the thinner slab kept no moment over 0.05 μB.", "vicinal_face's_surface_energy_J_per_m2": {"r²SCAN+rVV10": 3.642, "PBEsol": 3.425, "RPBE": 2.872, "LDA": 3.528}, "vicinal_face's_work_function_eV": {"r²SCAN+rVV10": 4.05, "PBEsol": 4.05, "RPBE": 3.79, "LDA": 4.27}, "step_dipole_debye_per_period": {"r²SCAN+rVV10": 0.169, "PBEsol": 0.149, "RPBE": 0.157, "LDA": 0.141}, "change_in_PBEsol's_dipole_on_the_thinner_slab": "+0.015 debye (10%)", "in_PBEsol": {"missing_neighbours_per_period_beyond_the_terraces'": 0.67, "estimate_from_the_terrace's_energy_and_square_roots_of_neighbour_counts_meV_per_period": 215, "fall_in_the_step's_energy_by_relaxation_meV_per_period": 71, "slab": {"face": "(833)", "atoms": {"Mo": 52}, "thickness_in_the_terrace's_layers": 14.2, "cell_ang": [[4.424, 0.0, 0.0], [2.212, 10.014, 0.0], [0.0, 0.0, 29.6]], "upper_face's_atoms_that_lack_neighbours": ["Mo at 4.42 8.35 23.40; 7 neighbours; moved by +0.00 -0.08 -0.21; bonds -3.5%; d centre -2.10 eV", "Mo at 4.42 5.83 23.10; 8 neighbours; moved by +0.00 +0.09 -0.16; bonds -3.4%; d centre -2.30 eV", "Mo at 4.42 3.11 22.75; 8 neighbours; moved by +0.00 +0.05 -0.16; bonds -2.6%; d centre -2.16 eV", "Mo at 4.42 0.45 22.45; 10 neighbours; moved by +0.00 +0.08 -0.12; bonds -1.3%; d centre -2.14 eV", "Mo at 2.21 7.71 22.25; 12 neighbours; moved by +0.00 +0.02 +0.03; bonds -1.1%; d centre -2.63 eV", "Mo at 2.21 5.05 21.92; 12 neighbours; moved by +0.00 +0.05 +0.04; bonds -0.7%; d centre -2.57 eV", "Mo at 2.21 2.34 21.57; 12 neighbours; moved by +0.00 +0.02 +0.03; bonds -0.8%; d centre -2.53 eV", "Mo at 4.42 9.65 21.25; 13 neighbours; moved by +0.00 +0.00 +0.06; bonds -0.4%; d centre -2.84 eV"]}}, "terrace's_surface_energy_J_per_m2": {"r²SCAN+rVV10": 3.491, "PBEsol": 3.283, "RPBE": 2.747, "LDA": 3.381}, "terrace's_work_function_eV": {"r²SCAN+rVV10": 4.19, "PBEsol": 4.18, "RPBE": 3.92, "LDA": 4.39}, "bulk_lattices_ang": {"r²SCAN+rVV10": {"a": 3.149}, "PBEsol": {"a": 3.128}, "RPBE": {"a": 3.174}, "LDA": {"a": 3.113}}, "run_times": ["r²SCAN+rVV10 fit of a bulk lattice, in VASP (1 atoms): 108 s on 16 vCPUs (AMD EPYC).", "PBEsol fit of a bulk lattice, in VASP (1 atoms): 34 s on 16 vCPUs (AMD EPYC).", "RPBE fit of a bulk lattice, in VASP (1 atoms): 27 s on 16 vCPUs (Intel Xeon).", "LDA fit of a bulk lattice, in VASP (1 atoms): 26 s on 16 vCPUs (Intel Xeon).", "PBEsol relaxation of a slab, in VASP, 2 runs (37 to 52 atoms): 733 to 1,746 s each on 32 vCPUs (AMD EPYC).", "r²SCAN+rVV10 single point of a slab, in VASP, 2 runs (37 to 52 atoms): 636 to 3,996 s each on 32 vCPUs (AMD EPYC, Intel Xeon).", "PBEsol relaxation of a slab, in VASP, 15 runs (6 to 20 atoms): 292 to 5,462 s each on 16 vCPUs (AMD EPYC, Intel Xeon).", "r²SCAN+rVV10 single point of a slab, in VASP, 15 runs (6 to 20 atoms): 700 to 6,709 s each on 16 vCPUs (AMD EPYC).", "PBEsol single point of a slab, in VASP, 3 runs (37 to 52 atoms): 915 to 3,191 s each on 32 vCPUs (AMD EPYC).", "PBEsol single point of a slab, in VASP, 18 runs (6 to 20 atoms): 242 to 5,190 s each on 16 vCPUs (AMD EPYC).", "RPBE single point of a slab, in VASP (52 atoms): 2,259 s on 32 vCPUs (AMD EPYC).", "RPBE single point of a slab, in VASP, 16 runs (6 to 20 atoms): 222 to 4,113 s each on 16 vCPUs (AMD EPYC).", "LDA single point of a slab, in VASP (52 atoms): 2,406 s on 32 vCPUs (AMD EPYC).", "LDA single point of a slab, in VASP, 18 runs (6 to 20 atoms): 207 to 3,438 s each on 16 vCPUs (AMD EPYC, Intel Xeon)."]}